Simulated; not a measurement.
{"formula": "AgMgIn2Te4", "space_group": "Fmm2", "property": "Bader charges", "method": {"name": "r²SCAN+rVV10, with Bader's analysis of the density", "program": "our DFT code", "known_error": "In our tests on over 100 crystals, our DFT code's and VASP's mean charges of an element differed by 0.01 e in the median, and by about 0.3 e at most, in perchlorates, where our DFT code's match a calculation with all the electrons."}, "notes": ["A Bader charge is not an oxidation state: in a salt it's usually smaller, and in an alloy it also counts how the atoms share the space.", "Our own script averages the atoms' charges, and gives any maximum of the density on a bond between two like atoms of a non-metal or metalloid to those atoms.", "Electrons between the atoms, as in an electride, count as an atom's unless the density has a maximum there.", "The values leave out spin–orbit coupling."], "values": {"mean_charges_e": {"Ag": 0.17, "Mg": 1.6, "In": 0.73, "Te": -0.81}, "mean_basin_volumes_Å3": {"Ag": 25.7, "Mg": 7.9, "In": 26.6, "Te": 46.5}}, "structure": {"cell": {"a": 9.008, "b": 10.19, "c": 11.876}, "sites": [["Ag", "4a", 0, 0, 0], ["Mg", "4a", 0, 0, 0.4959], ["In", "8b", 0.25, 0.25, 0.252], ["Te", "8c", 0, 0.2492, 0.6011], ["Te", "8d", 0.2506, 0, 0.3598]], "relaxed_in": "r²SCAN+rVV10", "starting_structure": "a calculated one from the Alexandria database"}, "ground_state": {"method": "r²SCAN+rVV10", "program": "our DFT code", "energy_above_hull_meV_per_atom": 90, "magnetic_order": "none"}, "run_times": {"this_property": ["Our DFT code, r²SCAN+rVV10 single point with Bader charges (8 atoms, 384 k-points): 22 s on 16 vCPUs (AMD EPYC)."]}}